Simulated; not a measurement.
{"formula": "Fe2Ni6Rh", "space_group": "C2/m", "property": "electric field gradients and quadrupole couplings", "method": {"name": "r²SCAN", "program": "our DFT code", "known_error": "In our tests on 74 crystals, none a known magnet or with a U, 83 quadrupole couplings lay typically 10% from the measured ones, but small ones can be far off, and in four salts with nearly degenerate d orbitals Fe's Mössbauer splittings were mostly 1.6 to 3 times too large."}, "notes": ["The gradients are for atoms at rest. Vzz is the tensor's principal value of largest size. A coupling is the size of eQVzz/h, for the isotope's tabulated quadrupole moment Q (Stone, IAEA, INDC(NDS)-0833, 2021). A site's number counts its element's sites in the structure's order.", "The gradients are those of the magnetic state, whose order, uneven filling of the orbitals or slight distortion can give a site a gradient or an asymmetry that the structure's symmetry forbids. Where it makes a site's atoms differ, the largest is given. An NQR line leaves out the hyperfine field of that order, which would split it.", "The remaining notes are on the crystal's structure and ground state.", "r²SCAN puts the magnetic metals Cr, Fe and Co too low in energy beside many of their compounds, so one that has been made can seem unstable, most of all where that element is among its competing phases.", "r²SCAN can give a metal moments that are too large, or that the real one lacks, and can choose the wrong order."], "caution": "Some of these results are doubtful; see the notes after them.", "structure": {"cell": {"a": 8.013, "b": 3.548, "c": 7.552, "beta": 109.14}, "sites": [["Fe", "4i", 0.3276, 0, 0.7699], ["Ni", "4i", 0.0005, 0, 0.6616], ["Ni", "4i", 0.3344, 0, 0.1152], ["Ni", "4i", 0.3349, 0, 0.4475], ["Rh", "2a", 0, 0, 0]], "relaxed_in": "r²SCAN", "starting_structure": "a calculated one from the Alexandria database"}, "values": {"sites": {"Fe": {"Vzz_1e21_V_per_m2": 0.67, "asymmetry": 0.15}, "Ni1": {"Vzz_1e21_V_per_m2": -1.35, "asymmetry": 0.29, "Vzz_axis": "at 54° to its shortest bond (to Ni)", "isotope": "61Ni", "quadrupole_coupling_size_MHz": 5.31, "highest_NQR_line_MHz": 2.69}, "Ni2": {"Vzz_1e21_V_per_m2": -2.18, "asymmetry": 0.12, "Vzz_axis": "at 46° to its shortest bond (to Ni)", "isotope": "61Ni", "quadrupole_coupling_size_MHz": 8.55, "highest_NQR_line_MHz": 4.28}, "Ni3": {"Vzz_1e21_V_per_m2": -1.91, "asymmetry": 0.15, "Vzz_axis": "at 39° to its shortest bond (to Fe)", "isotope": "61Ni", "quadrupole_coupling_size_MHz": 7.49, "highest_NQR_line_MHz": 3.76}, "Rh": {"Vzz_1e21_V_per_m2": -2.61, "asymmetry": 0.78}}}, "ground_state": {"method": "r²SCAN", "program": "our DFT code", "energy_above_hull_meV_per_atom": 38, "magnetic_order": "ferromagnetic"}, "notes_on_the_results": {"notes": ["By Löwdin's projections, Ni1's d orbitals hold 8.81 electrons, and dxy + dx²−y² − (dxz + dyz)/2 − dz² is −0.04, with z along the axis of Vzz; Ni2's d orbitals hold 8.78 electrons, and dxy + dx²−y² − (dxz + dyz)/2 − dz² is −0.04, with z along the axis of Vzz; Ni3's d orbitals hold 8.81 electrons, and dxy + dx²−y² − (dxz + dyz)/2 − dz² is −0.08, with z along the axis of Vzz. These counts move charge from anions to cations, so they compare only between sites with like neighbours, and to about 0.03 electron. A positive imbalance makes Vzz more positive, but uneven p orbitals, which aren't counted, often outweigh it.", "The gradient at Ni1, Ni2 and Ni3 is less sure than the known error says. In our repeats of gradients over 0.3 × 10²¹ V/m² that passed our other checks, our DFT code's and VASP's sizes differed by over a quarter at 17 of 48 sites of Ni and 12 of 44 of Ir, against 4% of all others.", "At Fe and Rh, a coarser mesh of k-points may change the gradient by up to a quarter, or by 0.04 × 10²¹ V/m² where it is small.", "The remaining notes are on the crystal's structure and ground state.", "The ground state leaves out spin–orbit coupling, which is strong on Rh, and can change or remove the moments, and with them the order and any gap."]}, "run_times": {"this_property": ["Our DFT code, r²SCAN single point with electric field gradients, 2 runs (9 atoms, spin-polarised): 2.1 min (1,944 k-points) and 5.3 min (3,920 k-points) on 16 vCPUs (AMD EPYC).", "Our DFT code, r²SCAN single point (9 atoms, 864 k-points, spin-polarised): 99 s on 16 vCPUs (AMD EPYC).", "Together these used 2.4 vCPU-hours."]}}